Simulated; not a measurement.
{"formula": "CaGeSe2", "space_group": "Pm", "property": "band gap under pressure", "method": {"name": "r²SCAN+rVV10, from cells of slightly less and more volume with the shape and atoms relaxed, at 0 K", "program": "dft", "known_error": "In our tests of r²SCAN on nine mostly stiff crystals without moments, the gap's dE/d ln V was on average 1.0 eV from the measured one and its dE/dP 7 meV per GPa, though a soft crystal's error per GPa can be many times that."}, "caution": "The crystal's structure or ground state is in some doubt; see the notes after the results.", "structure": {"cell": {"a": 4.203, "b": 4.056, "c": 5.879, "beta": 91.19}, "sites": [["Ca", "1a", 0, 0, 0], ["Ge", "1b", 0.4433, 0.5, 0.5369], ["Se", "1a", 0.0406, 0, 0.5036], ["Se", "1b", 0.4957, 0.5, 0.9758]], "relaxed_in": "r²SCAN+rVV10", "starting_structure": "a calculated one from the Alexandria database"}, "values": {"gap_slope_with_pressure_meV_per_GPa": -50.5, "gap_slope_with_log_volume_eV": 2.17, "least_direct_gap_slope_with_log_volume_eV": 2.14, "hydrostatic_bulk_modulus_GPa": 43.0}, "ground_state": {"method": "r²SCAN+rVV10", "program": "dft", "energy_above_hull_meV_per_atom": 37, "band_gap_eV": 0.95, "magnetic_order": "none"}, "notes_on_the_results": {"notes": ["With 2% less and more volume (steps of 0.02 in ln V), and the shape and atoms relaxed, the pressure changes by +0.90 and −0.82 GPa, which is a bulk modulus of 43.0 GPa. Each 1% of volume changes a by 0.40%, b by 0.25% and c by 0.35%, and the angles too.", "The r²SCAN+rVV10 gap changes by −42 meV when squeezed and by +45 meV when stretched, so dE/d ln V is 2.17 eV and dE/dP is −50.5 meV per GPa.", "The least direct gap changes by −41 meV when squeezed and by +44 meV when stretched, so its dE/d ln V is 2.14 eV and its dE/dP is −49.7 meV per GPa.", "The remaining notes are on the crystal's structure and ground state.", "At its size, the gap in r²SCAN+rVV10 is typically 20 to 40% too narrow, by our tests, and can be under half the real one."]}, "run_times": {"this_property": ["r²SCAN+rVV10 relaxation in a fixed cell, 9 runs (4 atoms, 392 k-points): from 9 s (2 steps) to 16 s (4 steps) on 16 vCPUs (AMD EPYC), summing to 1.7 min.", "r²SCAN+rVV10 single point with band energies, 3 runs (4 atoms): from 9 s (96 k-points, bands at 100 k-points) to 10 s (90 k-points, bands at 99 k-points) on 4 vCPUs (AMD EPYC), summing to 29 s.", "Together these used 29 vCPU-minutes."]}}